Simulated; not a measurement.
{"formula": "Na2CaP4O12", "space_group": "P4/nbm", "property": "phonon spectrum", "method": {"name": "harmonic phonons by finite displacements in r²SCAN", "program": "The DFT code for the forces and phonopy 4.13 for the interpolation, with our own scripts for the force constants and sums", "known_error": "In our tests of r²SCAN on insulators without moments, the highest optical frequency at Γ, without any longitudinal shift, was typically 1.3% from the measured one (91 crystals) and the entropy at 298 K 1.2% (62), with nine in ten within about 6 and 4%, but one soft polar mode was 30% too low."}, "notes": ["The force constants are from frozen waves at 6 distinct wavevectors, on a superlattice that is at least 9 Å across.", "The LO–TO splitting is from Born charges and ε∞ found by perturbation theory with r²SCAN.", "The optical frequencies at Γ are without the shift of the longitudinal modes.", "On a superlattice under 10 Å across the displacements may be off by 5% or more, since it has few of the long waves on which they rest.", "The sums over the modes are given whether or not the crystal survives to each temperature, and leave out anharmonicity and thermal expansion.", "An instability between the calculated wavevectors could be missed, as could a weak one to a uniform strain.", "The Debye temperature is that of a Debye spectrum with the same mean frequency, and can lie far from the usual one, which rests on the sound waves.", "The dispersion's lines are in the reciprocal axes of the conventional cell, and run from Γ up to the wave that doubles the primitive cell. A point with * is interpolated, which is least sure for the lowest branches, and can make a real mode imaginary. At ζ = 0 the longitudinal modes have their shift for that direction. On a superlattice under 10 Å across, a low mode with * can be off by half or more, as one was in our test of HfVGe. Only the lowest and the highest modes are listed, and … stands for the rest.", "The remaining notes are on the crystal's structure and ground state.", "The gap in r²SCAN is typically 20 to 30% too narrow, by our tests."], "values": {"has_imaginary_modes": false, "highest_frequency_cm-1": 1357, "optical_frequencies_at_gamma_cm-1": [50, 85, 85, 89, 114, 119, 119, 120, 126, 126, 129, 147, 147, 150, 158, 159, 164, 172, 181, 193, 193, 195, 195, 203, 205, 205, 206, 211, 212, 216, 223, 234, 234, 239, 249, 259, 259, 268, 271, 271, 272, 312, 312, 331, 340, 342, 342, 346, 350, 350, 359, 359, 361, 361, 367, 373, 373, 392, 392, 406, 417, 438, 451, 463, 465, 471, 497, 497, 537, 537, 540, 558, 560, 563, 563, 564, 564, 590, 605, 651, 661, 692, 692, 703, 703, 773, 785, 857, 857, 958, 958, 977, 984, 984, 1020, 1078, 1114, 1114, 1120, 1120, 1148, 1173, 1173, 1248, 1259, 1262, 1262, 1269, 1272, 1272, 1277], "highest_longitudinal_frequency_at_gamma_cm-1": 1354, "frequencies_at_zone_boundary_cm-1": {"X": [54, 54, 78, 78, 91, 91, 94, 94, 107, 107, 116, 116, 135, 135, 137, 137, 154, 154, 162, 162, 167, 167, 181, 181, 202, 202, 203, 203, 212, 212, 215, 215, 223, 223, 231, 231, 258, 258, 263, 263, 265, 265, 270, 270, 323, 323, 328, 328, 340, 340, 349, 349, 353, 353, 364, 364, 366, 366, 381, 381, 385, 385, 412, 412, 453, 453, 460, 460, 492, 492, 517, 517, 557, 557, 560, 560, 562, 562, 567, 567, 600, 600, 656, 656, 696, 696, 703, 703, 780, 780, 857, 857, 970, 970, 980, 980, 1028, 1028, 1096, 1096, 1117, 1117, 1155, 1155, 1173, 1173, 1252, 1252, 1266, 1266, 1274, 1274, 1276, 1276], "M": [58, 58, 87, 87, 89, 89, 98, 98, 106, 106, 113, 113, 132, 132, 134, 134, 147, 147, 158, 158, 180, 180, 191, 191, 198, 198, 200, 200, 203, 203, 206, 206, 223, 223, 250, 250, 250, 250, 262, 262, 267, 267, 270, 270, 316, 316, 334, 334, 337, 337, 355, 355, 358, 358, 365, 365, 368, 368, 375, 375, 399, 399, 412, 412, 448, 448, 460, 460, 488, 488, 499, 499, 557, 557, 559, 559, 560, 560, 574, 574, 603, 603, 655, 655, 691, 691, 703, 703, 786, 786, 857, 857, 942, 942, 996, 996, 1039, 1039, 1087, 1087, 1115, 1115, 1158, 1158, 1172, 1172, 1255, 1255, 1263, 1263, 1268, 1268, 1281, 1281], "Z": [71, 92, 92, 96, 96, 100, 103, 114, 114, 137, 141, 143, 143, 153, 153, 165, 167, 168, 169, 173, 177, 177, 180, 180, 186, 193, 193, 196, 196, 200, 200, 208, 231, 237, 237, 240, 246, 246, 262, 274, 276, 277, 277, 282, 301, 301, 303, 312, 313, 327, 327, 333, 336, 353, 353, 369, 369, 377, 377, 384, 389, 389, 411, 424, 449, 450, 465, 468, 470, 493, 493, 526, 534, 534, 559, 563, 566, 566, 567, 567, 592, 609, 638, 661, 692, 692, 698, 698, 789, 793, 858, 858, 944, 944, 955, 955, 971, 1004, 1073, 1083, 1110, 1110, 1116, 1116, 1162, 1167, 1262, 1283, 1286, 1286, 1290, 1290, 1310, 1357], "A": [82, 82, 85, 85, 93, 93, 120, 120, 120, 120, 126, 126, 161, 161, 162, 162, 166, 166, 174, 174, 177, 177, 187, 187, 197, 197, 199, 199, 200, 200, 205, 205, 208, 208, 231, 231, 264, 264, 264, 264, 268, 268, 275, 275, 308, 308, 310, 310, 316, 316, 318, 318, 354, 354, 367, 367, 368, 368, 369, 369, 396, 396, 421, 421, 451, 451, 458, 458, 490, 490, 496, 496, 552, 552, 560, 560, 561, 561, 570, 570, 604, 604, 645, 645, 692, 692, 697, 697, 794, 794, 858, 858, 934, 934, 975, 975, 984, 984, 1075, 1075, 1113, 1113, 1114, 1114, 1164, 1164, 1272, 1272, 1274, 1274, 1304, 1304, 1330, 1330], "R": [82, 82, 95, 95, 104, 104, 109, 109, 122, 122, 140, 140, 154, 154, 163, 163, 164, 164, 171, 171, 177, 177, 180, 180, 186, 186, 186, 186, 202, 202, 220, 220, 223, 223, 234, 234, 243, 243, 268, 268, 269, 269, 280, 280, 306, 306, 311, 311, 317, 317, 322, 322, 349, 349, 364, 364, 370, 370, 382, 382, 383, 383, 419, 419, 459, 459, 460, 460, 489, 489, 514, 514, 532, 532, 561, 561, 564, 564, 568, 568, 604, 604, 647, 647, 694, 694, 696, 696, 791, 791, 858, 858, 950, 950, 952, 952, 991, 991, 1076, 1076, 1113, 1113, 1114, 1114, 1164, 1164, 1268, 1268, 1288, 1288, 1289, 1289, 1336, 1336]}, "dispersion_cm-1": {"(ζ, 0, 0)": {"ζ = 0": [0, 0, 0, 50, 85, 86, 89, 114, 119, 120, 126, 126, 128, 129, 147, 147, 150, 158, 159, "…", 1262, 1269, 1272, 1272, 1275, 1277], "ζ = 1/4*": [31, 40, 55, 58, 85, 90, 91, 105, 110, 111, 126, 129, 129, 133, 136, "…", 1270, 1272, 1273, 1275, 1277], "ζ = 1/2": [54, 54, 78, 78, 91, 91, 94, 94, 107, 107, 116, 116, 135, 135, 137, 137, 154, 154, 162, 162, 167, 167, 181, 181, 202, 202, 203, 203, 212, 212, "…", 1173, 1173, 1252, 1252, 1266, 1266, 1274, 1274, 1276, 1276]}, "(ζ, ζ, 0)": {"ζ = 0": [0, 0, 0, 50, 85, 86, 89, 114, 119, 120, 126, 126, 128, 129, 147, 147, 150, 158, 159, "…", 1262, 1269, 1272, 1272, 1275, 1277], "ζ = 1/4*": [34, 44, 66, 85, 88, 89, 94, 95, 111, 114, 117, 120, 128, 135, 137, "…", 1266, 1266, 1269, 1270, 1279, 1279], "ζ = 1/2": [58, 58, 87, 87, 89, 89, 98, 98, 106, 106, 113, 113, 132, 132, 134, 134, 147, 147, 158, 158, 180, 180, 191, 191, 198, 198, 200, 200, 203, 203, "…", 1172, 1172, 1255, 1255, 1263, 1263, 1268, 1268, 1281, 1281]}, "(0, 0, ζ)": {"ζ = 0": [0, 0, 0, 50, 85, 85, 96, 114, 119, 119, 120, 126, 126, 129, 147, 147, 150, 158, 159, 164, 181, "…", 1259, 1262, 1262, 1269, 1272, 1272, 1354], "ζ = 1/4*": [58, 58, 88, 91, 91, 96, 97, 101, 129, 129, 135, 135, 135, 144, 147, 154, 154, 161, 167, 168, 168, "…", 1272, 1272, 1276, 1284, 1284, 1290, 1355], "ζ = 1/2": [71, 91, 91, 96, 96, 100, 103, 114, 114, 137, 141, 143, 143, 153, 153, 165, 167, 168, 169, 173, "…", 1283, 1286, 1286, 1290, 1290, 1310, 1357]}}, "density_of_states": {"bin_width_cm-1": 100, "percent_of_modes": [5, 19, 14, 16, 7, 9, 6, 2, 2, 4, 3, 5, 6, 1]}, "mean_frequency_cm-1": 499, "mean_frequency_by_element_cm-1": {"Na": 193, "Ca": 202, "P": 635, "O": 530}, "debye_temperature_of_the_mean_frequency_K": 958, "widest_gap_cm-1": 76, "branch_groups": [{"branches": 62, "range_cm-1": [0, 399], "kinetic_energy_percent": {"O": 59, "Na": 19, "P": 13}}, {"branches": 2, "range_cm-1": [406, 424], "kinetic_energy_percent": {"O": 63, "P": 35}}, {"branches": 16, "range_cm-1": [438, 574], "kinetic_energy_percent": {"O": 75, "P": 24}}, {"branches": 2, "range_cm-1": [590, 609], "kinetic_energy_percent": {"O": 77, "P": 23}}, {"branches": 2, "range_cm-1": [638, 661], "kinetic_energy_percent": {"O": 54, "P": 46}}, {"branches": 4, "range_cm-1": [691, 703], "kinetic_energy_percent": {"P": 56, "O": 44}}, {"branches": 2, "range_cm-1": [773, 801], "kinetic_energy_percent": {"P": 65, "O": 35}}, {"branches": 2, "range_cm-1": [857, 858], "kinetic_energy_percent": {"O": 90, "P": 10}}, {"branches": 6, "range_cm-1": [934, 1039], "kinetic_energy_percent": {"O": 84, "P": 16}}, {"branches": 8, "range_cm-1": [1073, 1173], "kinetic_energy_percent": {"O": 76, "P": 24}}, {"branches": 8, "range_cm-1": [1248, 1357], "kinetic_energy_percent": {"O": 54, "P": 46}}], "zero_point_energy_meV_per_atom": 92.8, "vibrational_free_energy_meV_per_atom": {"50 K": 93, "100 K": 92, "200 K": 84, "298 K": 70, "600 K": -3, "1000 K": -151}, "vibrational_entropy_J_per_K_mol_atoms": {"50 K": 0.9, "100 K": 3.9, "200 K": 10.5, "298 K": 16.3, "600 K": 29.6, "1000 K": 41.1}, "isochoric_heat_capacity_J_per_K_mol_atoms": {"50 K": 2.3, "100 K": 6.6, "200 K": 12.7, "298 K": 16.3, "600 K": 21.4, "1000 K": 23.5}, "isochoric_specific_heat_at_298_K_J_per_g_K": 0.77, "mean_on_site_force_constant_N_per_m": {"Na": 61, "Ca": 109, "P": 1027, "O": 384}, "rms_displacement_along_one_axis_at_298_K_Å": {"Na": 0.134, "Ca": 0.085, "P": 0.074, "O": 0.094}, "rms_displacement_along_one_axis_at_0_K_Å": {"Na": 0.07, "Ca": 0.049, "P": 0.041, "O": 0.058}, "rms_displacement_by_axis_at_298_K_Å": {"Na": {"c": 0.126, "perpendicular to c": 0.138}, "Ca": {"c": 0.091, "perpendicular to c": 0.082}, "P": {"c": 0.076, "perpendicular to c": 0.073}, "O": {"c": 0.093, "perpendicular to c": 0.094}}}, "structure": {"origin_choice": 2, "cell": {"a": 9.645, "c": 4.95}, "sites": [["Na", "4e", 0, 0, 0], ["Ca", "2a", 0.25, 0.25, 0], ["P", "8l", 0.5319, 0.25, 0.5], ["O", "8m", 0.1369, 0.8631, 0.3712], ["O", "16n", 0.0436, 0.1889, 0.2672]], "relaxed_in": "r²SCAN", "starting_structure": "a measured one from the Crystallography Open Database"}, "ground_state": {"method": "r²SCAN", "program": "dft", "energy_above_hull_meV_per_atom": 0, "magnetic_order": "none"}, "notes_on_the_results": {"notes": ["The zone's boundary is listed only where a wave doubles the cell. The softest mode there has 50% of its kinetic energy on O, 26% on P and 14% on Na, and moves the atoms mostly along c."]}, "run_times": {"this_property": ["r²SCAN single point (38 atoms, 32 k-points): 26 s on 4 vCPUs (AMD EPYC).", "r²SCAN single point, 75 runs: from 11 s (38 atoms, 32 k-points) to 35 s (76 atoms, 16 k-points) on 16 vCPUs (AMD EPYC), summing to 28 min.", "r²SCAN DFPT permittivity and Born charges with their ground state (38 atoms, 24 k-points, further k-points of its own for the field's response): 26 s on 16 vCPUs (AMD EPYC).", "phonopy, phonon spectrum and thermal properties from given force constants (38 atoms): 7 s on 4 vCPUs (AMD EPYC).", "phonopy, phonon density of states from given force constants (38 atoms): 3 s on 4 vCPUs (AMD EPYC).", "phonopy, phonon dispersion from given force constants (38 atoms): 3 s on 4 vCPUs (AMD EPYC).", "Together these used 7.7 vCPU-hours."]}}